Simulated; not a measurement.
{"material": "amorphous Sb₃₁Te₆₉", "family": "infrared chalcogenide glasses", "design": {"base": "Te", "second": "Sb", "second_percent": 31, "third": null, "third_percent": 0, "fourth": null, "fourth_percent": 0}, "nominal_atomic_percent": {"Sb": 31.0, "Te": 69.0}, "method": "One cell of this glass, which learned potentials quenched from the melt and DFT then relaxed. One cell's values scatter about the glass's. The melts were cooled under a load, which was chosen to bring six trial glasses near their measured densities. So fast a quench leaves more disorder than a real glass has, and the composition may really crystallise or unmix. VASP then calculated the cells in r²SCAN+rVV10 at one k-point, without spin. A cell counts as relaxed if no force is over 0.15 eV/Å. A learned potential proposes how the ions follow a strain or a field, and directions in which it slides are pinned. That can leave one cell's modulus a fifth too high. The moduli are Voigt's averages, an upper bound. Neighbours are counted within 0.4 Å of the sum of their covalent radii but not across four-membered rings, and their means are over the atoms. The mean bond length averages each kind of bond's median. The formation energy is from the elements' crystals and molecules, whose runs had their own cutoff and k-meshes, with no correction. The electrons' responses are plain r²SCAN's. The spectrum is of independent electrons on a finer mesh, with the empty bands raised by HSE06's shift. Tauc's line is fitted where α is 100,000 to 400,000 per cm. The index is at 1550 nm, from that spectrum alone. The index leaves out the defects' absorption, below the Tauc gap or under 0.25 eV in r²SCAN. A nearly gapless cell's index can be a fifth from the others'.", "check_against_measurements": {"summary": "Against measurements on chalcogenide films and glasses, this method's mean error, and its root-mean-square error in a change, were: density 3% low and 4% (32 cases, and 1 with no value); Young's modulus 14% low and 20% (32 cases); index 7% high and 11% (18 cases); dielectric constant κ 4% high and 24% (8 cases, and 2 with no value); Tauc gap 22% low and 29% (27 cases). Over amorphous materials of all sorts, they were 1% high and 2% for 50 bond lengths, and 1% high and 13% for 53 coordination numbers. Between like materials the Tauc gap did no better than predicting no change. There were too few cases to judge dielectric constant κ. No formation energy or thermal conductivity was compared.", "properties": {"density": {"bar": "met", "least_change_taken_as_resolved": "10%"}, "Young's modulus": {"bar": "missed, with an error in a change of 20%, against a bar of 13% and 44% for predicting no change", "least_change_taken_as_resolved": "22%"}, "refractive index": {"bar": "missed, with an error in a change of 11%, against a bar of 3.5% and 22% for predicting no change", "least_change_taken_as_resolved": "13%"}, "mean bond length": {"bar": "missed, with an error in a change of 2.7% among films, against a bar of 2% and 22% for predicting no change", "least_change_taken_as_resolved": "4%"}, "mean coordination number": {"bar": "missed, with an error in a change of 13% (15% among films), against a bar of 10% and 69% for predicting no change", "least_change_taken_as_resolved": "17%"}}, "failed": {"Tauc gap, between like materials": "an error in a change of 29%, against a bar of 9% and 24% for predicting no change"}}, "atoms_in_the_cell": {"Sb": 30, "Te": 67}, "density_g_per_cm3": 5.845, "youngs_modulus_gpa": 21.138, "mean_coordination": 2.536, "mean_bond_length_angstrom": 2.889, "formation_energy_ev_per_atom": 0.036, "bulk_modulus_gpa": 17.597, "shear_modulus_gpa": 8.131, "failures": [], "structure_from_the_learned_potential": {"cubic_cell_side_angstrom": 14.891, "positions_angstrom": {"Sb": [[14.282, 4.923, 14.739], [0.932, 12.187, 1.914], [7.275, 6.242, 3.402], [9.117, 10.423, 10.899], [1.438, 12.917, 6.445], [4.893, 10.115, 7.852], [4.72, 12.592, 14.0], [0.147, 0.698, 14.872], [4.977, 7.768, 14.424], [11.553, 8.345, 13.114], [4.297, 9.487, 1.883], [1.296, 1.309, 3.896], [11.258, 2.105, 5.485], [9.034, 14.102, 4.122], [0.061, 8.621, 0.327], [12.908, 1.652, 11.595], [0.309, 3.327, 10.918], [6.428, 4.904, 7.492], [8.033, 10.344, 3.84], [11.274, 6.95, 8.095], [2.783, 2.558, 7.318], [1.64, 6.901, 11.541], [12.039, 11.963, 5.53], [4.287, 9.202, 10.562], [7.001, 13.833, 7.882], [3.924, 2.941, 1.141], [6.906, 2.228, 10.582], [7.963, 8.756, 14.852], [9.091, 2.009, 2.248], [0.953, 10.351, 4.097]], "Te": [[1.988, 1.188, 9.675], [8.08, 11.107, 8.241], [7.878, 7.614, 10.216], [9.332, 8.138, 2.371], [4.081, 5.778, 8.852], [2.144, 9.148, 7.797], [13.792, 5.998, 11.946], [0.747, 13.744, 12.765], [5.705, 5.352, 11.397], [5.641, 2.166, 3.32], [6.051, 10.715, 12.283], [13.455, 11.004, 0.858], [9.32, 6.647, 13.189], [2.118, 4.203, 3.179], [2.795, 6.859, 6.38], [9.703, 5.996, 5.846], [4.513, 2.869, 11.931], [5.697, 8.417, 4.395], [3.318, 0.241, 5.704], [10.441, 14.214, 6.614], [11.918, 14.211, 14.336], [9.825, 4.684, 1.856], [14.401, 3.339, 2.419], [11.641, 4.875, 4.07], [13.779, 11.458, 7.779], [10.274, 11.973, 2.743], [6.105, 5.527, 0.857], [3.388, 14.306, 12.169], [11.054, 3.812, 12.061], [12.301, 2.943, 14.543], [6.609, 12.929, 5.069], [8.361, 2.386, 13.746], [6.355, 14.584, 1.978], [10.725, 12.894, 10.494], [2.189, 11.127, 10.697], [8.487, 2.432, 5.01], [11.686, 9.365, 10.328], [14.496, 13.742, 4.346], [11.726, 0.984, 2.873], [12.699, 7.053, 1.05], [2.721, 0.28, 1.283], [6.679, 11.149, 1.384], [9.502, 4.826, 9.605], [7.293, 7.706, 7.429], [2.62, 10.796, 14.647], [4.354, 12.861, 8.505], [5.731, 1.844, 7.977], [14.807, 2.229, 6.326], [3.466, 11.577, 4.271], [1.455, 2.833, 13.526], [6.938, 14.297, 11.0], [13.572, 8.038, 6.498], [9.818, 2.251, 8.57], [1.539, 7.967, 2.724], [14.289, 5.034, 5.931], [9.957, 10.586, 14.04], [5.983, 1.108, 14.436], [9.483, 14.752, 12.407], [13.648, 5.347, 8.66], [12.505, 12.164, 12.55], [12.257, 9.14, 4.35], [2.448, 6.374, 14.213], [4.978, 4.712, 5.048], [0.039, 14.025, 8.772], [12.417, 1.118, 8.839], [0.254, 9.331, 11.572], [10.114, 9.957, 6.35]]}}, "structure_relaxed_by_dft": {"cubic_cell_side_angstrom": 15.134, "positions_angstrom": {"Sb": [[14.53, 5.015, 14.826], [0.685, 12.51, 1.664], [6.999, 6.38, 4.04], [9.173, 10.672, 11.331], [0.924, 12.903, 6.713], [5.004, 10.084, 8.374], [4.49, 12.999, 14.472], [0.254, 0.874, 15.039], [4.991, 7.679, 14.792], [11.727, 8.428, 13.376], [4.188, 9.661, 1.96], [1.257, 1.133, 3.994], [11.501, 2.254, 5.363], [9.084, 14.547, 4.198], [15.102, 8.834, 0.25], [13.039, 1.739, 11.691], [0.338, 3.309, 11.022], [6.436, 4.947, 7.838], [8.064, 10.666, 4.128], [11.824, 7.085, 7.987], [2.818, 2.301, 7.446], [1.731, 6.887, 11.787], [11.99, 12.133, 5.738], [4.265, 9.459, 11.181], [7.105, 13.845, 7.893], [4.123, 2.998, 1.114], [7.192, 2.151, 10.372], [7.937, 8.968, 0.348], [9.418, 2.371, 1.934], [0.923, 10.801, 3.975]], "Te": [[1.89, 1.034, 9.824], [8.278, 10.945, 8.597], [8.145, 7.826, 11.196], [9.182, 8.256, 2.792], [4.247, 6.282, 9.075], [2.305, 9.471, 7.661], [14.064, 6.018, 11.97], [0.661, 14.118, 12.888], [5.642, 5.432, 11.623], [5.757, 2.011, 3.256], [5.929, 11.071, 12.854], [13.476, 11.094, 0.961], [9.396, 6.7, 13.408], [2.306, 4.053, 3.267], [3.134, 7.119, 6.395], [10.328, 5.941, 5.848], [4.736, 2.807, 11.721], [5.341, 8.64, 4.511], [3.172, 15.134, 5.84], [10.348, 14.534, 6.745], [12.164, 14.367, 14.697], [10.387, 5.024, 1.962], [14.989, 3.341, 2.124], [12.356, 4.85, 4.031], [13.787, 11.539, 8.049], [10.294, 12.164, 3.048], [6.069, 5.598, 1.23], [3.344, 14.456, 12.34], [11.308, 4.01, 12.131], [12.607, 2.98, 14.662], [6.592, 13.388, 5.043], [8.507, 2.719, 13.554], [6.862, 15.127, 1.596], [11.023, 13.176, 10.921], [2.05, 11.197, 11.009], [8.734, 2.643, 4.721], [11.645, 9.502, 10.688], [14.429, 14.033, 4.609], [11.753, 0.934, 2.804], [12.922, 7.109, 1.021], [2.789, 0.306, 1.232], [6.729, 11.32, 1.573], [10.013, 4.959, 9.634], [7.784, 7.255, 6.978], [2.413, 11.073, 14.918], [4.505, 12.847, 8.639], [5.907, 1.398, 7.859], [0.031, 2.353, 6.405], [3.525, 11.823, 4.057], [1.584, 2.963, 13.551], [7.485, 14.579, 11.049], [14.011, 8.226, 6.344], [10.084, 2.424, 8.49], [1.441, 8.303, 2.706], [14.957, 5.203, 5.931], [10.13, 10.576, 14.507], [6.143, 1.412, 14.33], [9.872, 0.031, 12.649], [14.093, 5.383, 8.595], [12.662, 12.24, 13.012], [12.438, 9.432, 4.429], [2.322, 6.644, 14.621], [4.967, 4.555, 5.402], [14.999, 14.064, 9.071], [12.578, 1.081, 8.916], [0.172, 9.177, 11.583], [10.206, 10.012, 6.619]]}}, "run_times": ["melt and quench on a learned NEP in LAMMPS, and an anneal on PET-MAD-S 1.6, 6 runs (97 to 103 atoms): 768 to 1,557 s each on 4 vCPUs (AMD EPYC).", "r²SCAN+rVV10 relaxation in VASP, 6 runs (97 to 103 atoms): 960 to 2,816 s each on 16 vCPUs (AMD EPYC, Intel Xeon).", "a step, with no result, 4 runs: 58 to 167 s each on 16 vCPUs (AMD EPYC, Intel Xeon).", "r²SCAN+rVV10 elastic constants in VASP, 6 runs (97 to 103 atoms): 1,327 to 1,921 s each on 16 vCPUs (AMD EPYC).", "HSE06 levels in VASP, 4 runs (97 to 103 atoms): 156 to 291 s each on 16 vCPUs (AMD EPYC).", "r²SCAN optical spectrum in VASP, 4 runs (97 to 103 atoms): 363 to 1,073 s each on 16 vCPUs (AMD EPYC, Intel Xeon)."]}